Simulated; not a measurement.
{"kind": "the pinning of a ferroelectric domain wall by a point defect", "material": "ZnO", "phase": "wurtzite (P6₃mc), whose non-polar parent has flat hexagonal layers. That phase is assumed, and needn't be the stable one, nor switch in practice", "condition": "on its own relaxed lattice", "wall": "180° wall on (21-30), an IDB* with a kink every 2½ cells, whose step moves those kinks", "defect": "Al in place of Zn, with a charge of +1", "site": "at (0.333, 0.667, 0) of the non-polar parent's cell", "method": "Plane-wave PAW DFT at 0 K, with no applied field and no zero-point energy, in our DFT code, whose builds are named with the runs below. The main method is r²SCAN+rVV10, on whose forces the structures were relaxed. The periodic cell has 216 sites and two walls, and is 29 Å long. Its vectors are held at the clean cell's, midway through a step. The defect repeats every 8.5 Å along the wall, one to 89 Å², and every energy is for that area. A uniform background balances its charge, with no correction. Its images make a charged sheet, whose field can attract a wall that is more polarisable than a domain. One wall was put at 8 places, 1.1 Å apart. At each, the defect began on its own site, wherever the switching had carried that, and its diffusion wasn't searched. Deep in a domain the defect lies 8.8 Å or more from either wall. Each time DFT relaxed it, the learned potential PET-MAD then relaxed 11 shaken copies, and DFT tried the lowest other forms that it found, and those from the wall's other places, if any. A wall's stated distance leaves out any slide or lean of under a fifth of a step. At its lowest place, the host's moves and any empty site count from a clean cell whose wall lies only about there, which can shift them by 0.1 Å or more. A climbing elastic band joins each place to the next. It began on the clean wall's path, and on another too where PET-MAD found a lower one from other orders of the moving rows. The values in r²SCAN, PBEsol, LDA and HSE06 are single points on the main method's structures, stretched to each one's own lattice, which tend to agree better than separate relaxations would. Our DFT code's energies are on a shifted 2×2×1 k-mesh, at a cutoff of 540 eV (510 in HSE06). Its search for lower electronic states was on for each of those points, which were closed shells, without spin.", "numerical_checks": "For 55 cases in AlN, GaN and ZnO, a cell of 1.5 or 2 times the area, with longer columns, changed 54 bindings by 0.012 eV on average (7% of their mean size, and 0.15 eV at most, though some under 0.04 eV rose by half or more), and one by 0.22 eV, or 46% (GaN's N vacancy with a charge of +3, which took another form in the wider cell). But the barrier through the defect, less the clean wall's, fell in 46 of the 47 that have one, on average by about 100% of its mean size, and in nine enough to change its sign. For three defects in PbTiO₃, at 2.25 times the area, those two changes were 27% and 87%. For six at HfO₂'s Pbca wall, at twice the area, they were 7% and 104%, and for a charged vacancy the second changed sign. At another of HfO₂'s (010) walls three bindings fell by 8 to 38%, most for a charged vacancy that had held the wall partway through a step. So barriers, and such bindings, hold only for the cell that is named. Other walls of fluorites, and the niobates, hadn't been compared so. In 16 cases VASP's bindings on the same structures differed by 4% on average. Three times as many shaken copies changed none of 15 defects in AlN, HfO₂ and PbTiO₃ by over 1 meV, but shakes can miss a lower form altogether. Only fluorites can have had such starts, and the method says if they did. ", "series": ["The 180° wall on (21-30), an IDB* with a kink every 2½ cells, whose step moves those kinks, in ZnO, on its own relaxed lattice, with a defect at (0.333, 0.667, 0) of the non-polar parent's cell, in a supercell of 216 sites, changing the defect"], "lab_check": "No measured barrier or binding energy was found, nor any directly measured wall energy, so those are unchecked. The main method met five of six marks on walls' structure and gap, which were set beforehand. At GaN's (10-10) wall one domain's Ga layers lie 7.5 pm along c from the other's N layers, against a measured 8 ± 1 (7% less), and the wall expands by 4.7 pm, against 0 ± 4, which is the miss (1.7% of the planes' spacing; Labat et al., doi:10.1021/acsnano.5b03857). That plane is lower than (11-20), as is seen. The gap there is unchanged within 0.4%, where luminescence suggests a fall of 0.55% (arXiv:1607.04036). That met its mark only barely, so small changes of a gap shouldn't be trusted. In GaN with 31% Sc, the steps between facing columns are 2% larger for the metals, and 15% smaller for N, than those imaged in a film that its authors modelled at that share (arXiv:2312.08645).", "frame": "The wall lies in the xy plane, with the domain A above it and B below, and a step moves it upwards, so that B grows. From the non-polar parent, A's cations are shifted against its anions towards +x, and B's towards −x, and at a 90° wall both towards +z as well. A row is a line of atoms along x.", "meanings": "The binding energy is how far the lowest of the wall's places lies below the defect deep in the domain that it prefers. It's about zero or negative for a defect that repels the wall. The highest climb is the largest rise from any place to a later one as the wall passes, where steps beyond those calculated are taken to have the clean barrier.", "binding_energy_eV": {"r²SCAN+rVV10": 0.114, "r²SCAN": 0.115, "PBEsol": 0.11, "LDA": 0.113, "HSE06": 0.115}, "energy_deep_in_B_less_that_deep_in_A_eV": {"r²SCAN+rVV10": -0.001, "r²SCAN": -0.001, "PBEsol": -0.001, "LDA": -0.001, "HSE06": -0.002}, "clean_wall's_barrier_eV": {"r²SCAN+rVV10": 0.491, "r²SCAN": 0.486, "PBEsol": 0.482, "LDA": 0.524, "HSE06": 0.486}, "barrier_of_the_step_through_the_defect_upwards_and_downwards_eV": {"r²SCAN+rVV10": [0.65, 0.652], "r²SCAN": [0.648, 0.65], "PBEsol": [0.574, 0.576], "LDA": [0.606, 0.609], "HSE06": [0.652, 0.654]}, "highest_climb_to_pass_the_defect_upwards_and_downwards_eV": {"r²SCAN+rVV10": [0.662, 0.733], "r²SCAN": [0.654, 0.727], "PBEsol": [0.592, 0.647], "LDA": [0.637, 0.683], "HSE06": [0.652, 0.721]}, "agreement": "The methods agree on the sign of the defect's binding energy to the wall, and span 4% of the largest value. The methods agree on the sign of the barrier of the step through the defect, as the mean of its two directions, less the clean wall's, and span 50% of the largest value. The methods agree on the sign of the highest climb to pass the defect, in the harder direction, less the clean wall's barrier, and span 34% of the largest value.", "as_the_wall_passes": {"states": ["defect deep in A", "wall 3.5 Å below the defect", "top of band 1", "wall 2.5 Å below the defect", "top of band 2", "wall 1.4 Å below the defect", "top of band 3", "wall 0.3 Å below the defect", "top of band 4", "wall 0.7 Å above the defect", "top of band 5", "wall 1.8 Å above the defect", "top of band 6", "wall 2.8 Å above the defect", "top of band 7", "wall 3.9 Å above the defect", "defect deep in B"], "energies_eV": {"r²SCAN+rVV10": [0.0, 0.019, 0.456, -0.044, 0.386, 0.028, 0.471, -0.032, 0.618, -0.034, 0.328, -0.115, 0.38, -0.057, 0.445, 0.006, -0.001], "r²SCAN": [0.0, 0.019, 0.452, -0.043, 0.384, 0.023, 0.461, -0.037, 0.611, -0.039, 0.325, -0.116, 0.376, -0.057, 0.441, 0.006, -0.001], "PBEsol": [0.0, 0.017, 0.445, -0.041, 0.381, 0.02, 0.451, -0.038, 0.536, -0.04, 0.324, -0.111, 0.373, -0.054, 0.435, 0.005, -0.001], "LDA": [0.0, 0.018, 0.483, -0.043, 0.415, 0.022, 0.493, -0.036, 0.57, -0.039, 0.359, -0.113, 0.411, -0.056, 0.474, 0.006, -0.001], "HSE06": [0.0, 0.019, 0.459, -0.041, 0.393, 0.015, 0.455, -0.047, 0.605, -0.049, 0.328, -0.116, 0.377, -0.055, 0.444, 0.005, -0.002]}}, "in_r²SCAN+rVV10": {"clean_wall_energy_mJ_per_m2": 209, "single_domain": {"lattice_Å": {"a": 3.226, "c": 5.195}, "change_of_polarisation_as_the_wall_passes_by_Berry_phases_µC_per_cm2": 170.3}, "deep_in_A": {"Al in place of Zn": {"distances_to_the_nearest_counter_ions_Å": [1.79, 1.79, 1.79, 1.79, 3.21], "Bader_charge": 2.56}, "furthest_move_of_a_host_atom": "O, by 0.20 Å"}, "deep_in_B": {"Al in place of Zn": {"distances_to_the_nearest_counter_ions_Å": [1.79, 1.79, 1.79, 1.79, 3.21], "Bader_charge": 2.56}, "furthest_move_of_a_host_atom": "O, by 0.20 Å"}, "at_the_lowest_of_the_wall's_places": {"Al in place of Zn": {"distances_to_the_nearest_counter_ions_Å": [1.78, 1.78, 1.79, 1.79, 3.22], "Bader_charge": 2.56}, "furthest_move_of_a_host_atom": "O, by 0.19 Å"}}, "from_the_last_filled_level_to_the_first_empty_one_on_the_k-mesh_deep_in_A_deep_in_B_and_at_the_lowest_place_eV": {"about": "The charged sheet bends the bands across this cell, which can narrow these by 1 eV or more, and in a squat cell its images can widen them. So they're neither the crystal's gap nor a lone defect's level.", "r²SCAN+rVV10": [1.84, 1.85, 1.82], "HSE06": [3.01, 3.02, 2.99], "with_the_walls_and_no_defect": {"r²SCAN+rVV10": 2.1, "HSE06": 3.34}}, "structure_in_r²SCAN+rVV10": {"about": "The atoms within 3.9 Å of the defect at the lowest of the wall's places, in Å from it.", "atoms": ["Al 0.000 0.000 0.000", "O 0.558 1.661 0.296", "O 0.563 -1.109 1.270", "O 0.568 -0.571 -1.600", "O -1.792 -0.010 -0.010", "Zn -2.554 1.813 0.303", "Zn -2.552 -1.242 1.387", "Zn 0.050 -3.006 1.019", "Zn 2.595 -0.625 -1.776", "Zn -2.599 -0.631 -1.786", "Zn 0.010 3.036 -1.067", "O 3.223 -0.017 -0.014", "Zn 0.003 0.615 -3.172", "Zn 2.663 1.808 0.308", "Zn 0.001 -2.458 -2.110", "Zn 2.672 -1.238 1.390", "Zn 0.641 2.441 2.176", "Zn 0.643 -0.596 3.253", "O -1.966 -3.035 1.014", "O 0.050 1.221 3.555", "O -1.959 0.599 -3.154", "O -1.954 3.034 -1.072", "O 0.639 2.430 -2.811", "O -1.960 -2.447 -2.107", "O 0.642 -3.684 -0.703"]}, "run_times": ["r²SCAN+rVV10 relaxation of the unit cell in our DFT code, with starts or steps proposed by the learned potential PET-MAD, and its Berry phases (4 atoms): 22 s on 8 vCPUs (AMD EPYC).", "r²SCAN+rVV10 relaxations and elastic bands of a clean wall in our DFT code, with starts or steps proposed by the learned potential PET-MAD (108 atoms): 1,025 s on 8 vCPUs (AMD EPYC).", "r²SCAN+rVV10 single points in our DFT code, with a search for lower electronic states (108 atoms): 145 s on 8 vCPUs (AMD EPYC).", "r²SCAN+rVV10 relaxations and elastic bands of the clean wall in the defect's cell, in our DFT code, with starts or steps proposed by the learned potential PET-MAD (216 atoms): 2,469 s on 32 vCPUs (AMD EPYC).", "r²SCAN+rVV10 relaxations of the defect with the wall at one place, in our DFT code, with starts or steps proposed by the learned potential PET-MAD, 10 runs (216 atoms): 145 to 619 s each on 16 vCPUs (AMD EPYC, Intel Xeon).", "r²SCAN+rVV10 relaxations in our DFT code, where the defect's forms at the wall's places differed, from each other's: 9 s on 16 vCPUs (AMD EPYC).", "r²SCAN+rVV10 elastic bands of one step of the wall, in our DFT code, with starts or steps proposed by the learned potential PET-MAD, 7 runs (216 atoms): 941 to 3,921 s each on 16 vCPUs (AMD EPYC, Intel Xeon).", "r²SCAN+rVV10 single points in our DFT code, with a search for lower electronic states, 2 runs (216 atoms): 410 to 4,198 s each on 16 vCPUs (AMD EPYC, Intel Xeon).", "r²SCAN relaxation of the unit cell in our DFT code, with starts or steps proposed by the learned potential PET-MAD, and its Berry phases (4 atoms): 23 s on 8 vCPUs (AMD EPYC).", "r²SCAN single points in our DFT code, with a search for lower electronic states, 2 runs (216 atoms): 437 to 1,724 s each on 16 vCPUs (AMD EPYC, Intel Xeon).", "PBEsol relaxation of the unit cell in our DFT code, with starts or steps proposed by the learned potential PET-MAD, and its Berry phases (4 atoms): 19 s on 8 vCPUs (AMD EPYC).", "PBEsol single points in our DFT code, with a search for lower electronic states, 2 runs (216 atoms): 432 to 875 s each on 16 vCPUs (Intel Xeon).", "LDA relaxation of the unit cell in our DFT code, with starts or steps proposed by the learned potential PET-MAD, and its Berry phases (4 atoms): 22 s on 8 vCPUs (AMD EPYC).", "LDA single points in our DFT code, with a search for lower electronic states, 2 runs (216 atoms): 385 to 1,360 s each on 16 vCPUs (AMD EPYC, Intel Xeon Platinum 8488C).", "HSE06 relaxation of the unit cell in our DFT code, with starts or steps proposed by the learned potential PET-MAD (4 atoms): 25 s on 8 vCPUs (AMD EPYC).", "HSE06 single points in our DFT code, with a search for lower electronic states, 2 runs (216 atoms): 5,694 to 19,547 s each on 32 vCPUs (AMD EPYC, AMD EPYC 9755)."]}